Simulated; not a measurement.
{"film": "amorphous In–Ga–Zn oxide (In:Ga:Zn = 1:3:2)", "defect": "an oxygen vacancy", "method": "Plane-wave PAW DFT in VASP 6.6.1, with the potentials In_d, Ga_d_GW, Zn, O and H, at 450 eV, in a periodic amorphous cell of about 72 metal atoms, made self-consistent at the one k-point (¼, ¼, ¼). Each run begins with a rough one in PBEsol, which in a charged cell gives a BRMIX warning, as it starts from neutral atoms. Every run is a single point at a structure that r²SCAN relaxed in our DFT code, in a cell that a learned potential had quenched. A defect's structure is a minimum from a search about one site. It needn't be the lowest there, nor its charge the stable one. The cell has one defect for about 100 O, and a uniform background cancels any charge. Its O are matched to the perfect film's by the least movement, which also names any vacant site, and a distance from the defect is from the nearest of that site and its H. r²SCAN and LAK are meta-GGAs, and HSE06 is a screened hybrid. A quadrupole coupling, as NMR sees it, is C_Q = eQV_zz/h, where V_zz is the largest principal value in size of the electric field gradient at the nucleus, with the atoms at rest and no spin. η is that tensor's asymmetry, from 0 to 1, and near 1 the sign of C_Q means little. Q is 2.85783 for ²H, −25.58 for ¹⁷O, 772 for ¹¹⁵In, 107 for ⁷¹Ga and 122 for ⁶⁷Zn, in mb (Pyykkö, Mol. Phys. 116, 1328, 2018), the last good to 8%. The cores are frozen, so their polarisation is left out. The atoms described are any H, any hydroxyl's O, the nearest metal to any H on metal and, where electrons are trapped, the nearby metal or pair of metals whose spheres gain most s electrons in r²SCAN. Beside an H, those must also match the metals that hold the electrons in our DFT code. If that leaves no O or no metal, the most changed one is added, which is that within 4 Å whose 1s level the defect moves most, up or down. In, Ga and Zn count as bonded to O within 2.65, 2.35 and 2.5 Å, and to H within 2.45, 2.2 and 2.25, and H to O within 1.3.", "film's_making": "The film is modelled by 8 cubic, periodic and stoichiometric cells of 168 atoms, with no surface and no hydrogen of their own. A learned potential cooled each from a melt, at 10 K/ps from 1,900 to 700 K, at no pressure. r²SCAN relaxed the cells to zero pressure, though a cube keeps a shear stress of about 1 GPa, and aged them: it put a vacancy (neutral, and +2) or a proton at each O, or a hydride beside each metal atom, relaxed, undid that and relaxed again, and kept any form that was over 0.04 eV lower with no O–O or metal–metal bond. A wider search can still find lower ones. A sputtered or ALD film isn't made so, and its structure may differ.", "known_errors": "Against PySCF's r²SCAN with all electrons in 11 small molecules, the gradients at In, Ga and Zn were on average 10 to 12% too small with the usual potentials, and 2 to 4% with semicore ones, which free the next s and p shells. With either they were about 4% too small at O, and 3% too large at H. In four cells of amorphous InGaZnO₄, semicore potentials raised In's by 10%, Ga's by 9% and Zn's by 4%. No value here is corrected for that. In five defects' cells with the usual potentials, a cutoff of 600 eV or four k-points moved an element's in r²SCAN by under 1% on average. No larger cell was tried, and no second code has repeated a film.", "lab_check": "Against seven measured couplings of Zn, Ga and O in crystalline oxides and hydroxides, r²SCAN's median miss was 20%, which misses our bar of 15%, LAK's 20% and HSE06's 18%. r²SCAN's were 20 to 26% too small at three Ga, 43% at the one Zn, and up to 17% too large at three O. With semicore potentials, which we tried afterwards, its median miss was 18%. We found none at In or H, or in a film.", "series": "Quadrupole couplings: oxygen vacancies in amorphous In–Ga–Zn oxide (In:Ga:Zn = 1:3:2)", "cell": {"name": "cell 5, site 123", "atoms_with_no_defect": "In12 Ga36 Zn24 O96", "side_Å": 12.89, "film's_density_g/cm³": 5.48}, "charge": "0", "metals_about_the_vacant_site_in_the_perfect_film": "InGa2", "atoms_within_4_Å_of_the_defect_or_described_below,_by_their_numbers_in_this_cell,_xyz_in_Å": "the vacant site: 0.00 0.00 0.00; Ga 15: -0.09 -1.71 -0.40; In 3: -1.09 0.08 1.41; O 113: 1.14 -1.59 -1.86; O 127: -2.00 1.82 0.50; O 126: 1.68 -2.12 0.66; Ga 17: 2.70 -0.62 0.61; O 125: -1.55 -1.85 -1.60; O 142: 2.21 0.65 1.86; O 74: -0.78 -2.74 0.98; O 118: 0.13 2.80 -1.53; Ga 18: -2.81 -0.52 -1.57; O 165: -2.16 1.07 -2.26; Zn 65: 1.99 -0.07 -2.65; O 144: -0.12 0.47 3.29; Ga 34: -1.66 2.65 -1.15; O 128: 3.22 0.26 -0.92; O 82: -3.81 -0.40 -0.07; Ga 35: 1.60 -0.08 3.53; Zn 64: 0.72 -3.04 2.33; O 147: 0.66 0.84 -3.85", "nuclei": [{"nucleus": "¹⁷O of atom 74", "is": "the most changed O within 4 Å", "neighbours_(and_how_many_O_each_metal_has)": "Ga at 1.80 Å (4 O), Ga at 1.86 Å (4 O), Zn at 2.05 Å (5 O)", "from_the_defect_Å": 3.01, "in_the_perfect_film": "Ga at 1.88 Å (4 O), Ga at 1.96 Å (5 O), In at 2.20 Å (5 O), Zn at 2.37 Å (5 O)", "moved_from_there_Å": 0.63, "in_the_perfect_film_in_r²SCAN": {"C_Q_MHz": 3.83, "η": 0.47}, "C_Q_MHz": {"r²SCAN": -4.34, "LAK": -3.99, "HSE06": -4.61}, "η": {"r²SCAN": 0.78, "LAK": 0.79, "HSE06": 0.8}}, {"nucleus": "¹¹⁵In of atom 3", "is": "a metal with a share of the trapped electrons", "neighbours": "O at 2.15, 2.16 and 2.35 Å; nearest metal Ga at 2.74 Å", "from_the_defect_Å": 1.79, "in_the_perfect_film": "O at 2.08, 2.14, 2.16, 2.19 and 2.20 Å; nearest metal Ga at 2.98 Å", "moved_from_there_Å": 0.43, "s_electrons_gained_in_r²SCAN": 0.23, "in_the_perfect_film_in_r²SCAN": {"C_Q_MHz": -124, "η": 0.62}, "C_Q_MHz": {"r²SCAN": 307, "LAK": 307, "HSE06": 323}, "η": {"r²SCAN": 0.7, "LAK": 0.75, "HSE06": 0.73}}, {"nucleus": "⁷¹Ga of atom 15", "is": "a metal with a share of the trapped electrons", "neighbours": "O at 1.86, 1.90, 1.91 and 2.10 Å; nearest metal In at 2.74 Å", "from_the_defect_Å": 1.76, "in_the_perfect_film": "O at 1.89, 1.89, 1.89, 1.96 and 2.03 Å; nearest metal Ga at 3.04 Å", "moved_from_there_Å": 0.16, "s_electrons_gained_in_r²SCAN": 0.05, "in_the_perfect_film_in_r²SCAN": {"C_Q_MHz": 19.6, "η": 0.33}, "C_Q_MHz": {"r²SCAN": 22.4, "LAK": 20.9, "HSE06": 22.7}, "η": {"r²SCAN": 0.79, "LAK": 0.85, "HSE06": 0.81}}], "other_atoms_within_4_Å": {"columns": "the atom (and its neighbours), its distance from the defect in Å, C_Q in MHz in the perfect film in r²SCAN, the same here in r²SCAN, LAK and HSE06, and η here in r²SCAN", "rows": ["O 113 (Ga2Zn) 2.70 4.81 5.60 5.29 5.75 0.39", "O 127 (In2Ga) 2.75 5.79 5.74 5.29 5.96 0.44", "O 126 (Ga2Zn2) 2.78 -2.42 2.76 2.67 2.84 0.69", "Ga 17 (4 O) 2.83 11.9 -13.1 -13.3 -13.9 0.48", "O 125 (Ga3) 2.90 5.03 5.11 4.71 5.32 0.22", "O 142 (Ga3) 2.96 5.54 4.89 4.55 5.06 0.33", "O 118 (Ga2Zn) 3.19 5.46 -3.72 -3.46 -3.91 0.99", "Ga 18 (4 O) 3.26 16.3 21.6 21.7 22.4 0.45", "O 165 (Ga3Zn, was Ga2Zn) 3.31 3.98 -3.52 -3.38 -3.64 0.84", "Zn 65 (4 O) 3.31 22.0 22.7 23.1 22.9 0.29", "O 144 (InGaZn) 3.33 5.56 5.28 4.80 5.49 0.50", "Ga 34 (5 O, was 4 O) 3.33 -13.5 -12.1 -12.2 -12.6 0.38", "O 128 (InGaZn2) 3.36 -2.89 -2.88 -2.72 -2.99 0.52", "O 82 (Ga2Zn) 3.84 4.02 5.28 5.02 5.44 0.19", "Ga 35 (4 O) 3.88 16.5 19.9 20.3 20.8 0.77", "Zn 64 (5 O) 3.90 19.2 8.1 8.3 8.1 0.57", "O 147 (GaZn3) 3.99 2.79 3.03 2.90 3.11 0.29"]}, "run_times": ["r²SCAN ground state, with core levels and field gradients, in VASP, 2 runs (167 to 168 atoms): 504 to 708 s each on 16 vCPUs (AMD EPYC, Intel Xeon).", "LAK ground state, with core levels and field gradients, in VASP (167 atoms): 762 s on 16 vCPUs (Intel Xeon).", "HSE06 ground state, with core levels and field gradients, in VASP (167 atoms): 2,401 s on 16 vCPUs (Intel Xeon)."]}